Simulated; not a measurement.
{"step": "CH2CHCH* → CH2CHC* + H*", "face": "PtSi(011)", "about": "Part of a network of reactions for the thermal atomic layer deposition of PtSi on itself. The slab was cut from the crystal at rev-vdW-DF2's lattice (a = 5.657, b = 3.626, c = 5.967 Å), and is 8.2 Å thick, with its lowest 50% of atoms held and Si outermost. In rev-vdW-DF2 it had the lowest surface energy of 37 endings of 9 low-index faces that aren't polar, each in its smallest cell, at chemical potentials midway between those of the film's equilibria with its two neighbouring solids. In rev-vdW-DF2's tests of this slab with Cl, CO and an adatom, a finer k-mesh than the energies' moved an energy of adsorption by up to 0.02 eV (1.4%), and more held layers by 0.11 eV (9.7%), where the percentages are of those energies' mean size.", "method": "Plane-wave PAW DFT in our DFT code. rev-vdW-DF2 made the structures and vibrations, from starts that learned potentials proposed, and r²SCAN+rVV10, optB88-vdW and RPBE are single points on those structures. optB88-vdW is close kin to rev-vdW-DF2, so their agreement shows little, and RPBE has no dispersion, so it binds large fragments too weakly. A star marks what is adsorbed. Each fragment is alone in its cell on a clean face, where a film that grows is crowded and rough. Energies are electronic, with no zero-point energy unless they say so. The slab is Pt48Si48, with its lowest 48 atoms held, in a cell of 1.58 nm² by 25 Å, with a dipole correction. Its k-mesh is 2×2 shifted for structures and 2×2 shifted for energies, which are extrapolated from a Gaussian smearing of 0.2 eV. Each energy had a search for lower electronic states. rev-vdW-DF2's also tested for a magnet, and the other methods have spin only where it found one. Wavenumbers are with the slab held still, so by the reduced mass the stretch of a bond to one of its atoms is too low, by up to about half where that atom is much the lighter. Reactants and products are each at their lowest found, and apart, from runs that aren't among those timed here. Atoms count as bonded within 1.22 times the sum of their covalent radii plus 0.1 Å, and hollows of different stacking aren't told apart.", "search": "The learned potential PET-MAD began 18 scans and 40 guesses with the bonds half made, and refined the lowest, which it also tried at 24 other places. Another learned potential climbed from 32 copies of the lowest tops. DFT tried 3 of the lowest paths, and a lower one may exist. Moves between sites and conformers are taken to be faster than the step. One calculator jumped between all these structures, which is the likely cause of any warning on its trajectory's energy.", "known_errors": ["Against 15 barriers of small molecules on Ru, Rh, Ir and NiAl, derived from measurements (three are those of functionals that match molecular beams, one of them RPBE), the mean absolute error was 0.41 eV (46% of the mean size) in rev-vdW-DF2, 0.50 (55%) in r²SCAN+rVV10, 0.35 (39%) in optB88-vdW and 0.16 (18%) in RPBE. On average rev-vdW-DF2 put the 7 from the gas 0.56 eV (77%) too low, the 5 splittings on the surface 0.29 eV (31%) too low and the 3 recombinations 0.28 eV (22%) too high. In rev-vdW-DF2, 29 differences between them of over 0.2 eV (0.87 on average) were 58% off, and 86% had the right sign. So rev-vdW-DF2 missed our pass mark (0.2 eV and 25%, with differences under 50% off and 85% right in sign). RPBE met it. Trends between faces are barely tested. No measured case had a halogen, a precursor or a large ligand, or was on Mo or a silicide.", "A random 162 steps were searched again on PET-MAD alone, about three times as hard and from another seed. In rev-vdW-DF2 its top was over 0.1 eV lower (about 14% of a typical barrier) in 24, and that much higher in 11. Only 10 of the lower ones were converged saddles that lead to the products, and those were at most 0.5 eV lower.", "As a test of the program alone, VASP made r²SCAN+rVV10 single points on the same structures for 1099 steps of smaller fragments without spin. Its barriers differed from our DFT code's by a mean 0.004 eV (0.6% of their mean size), and by at most 0.03."], "outcome": "The top is a saddle that was converged on DFT's forces, with a negative curvature along its mode. DFT relaxations from its two sides gave the structures before and after it. Those could stop at 0.05 eV/Å, so either may be a shelf and no true minimum.", "top_above_the_reactants_eV": {"rev-vdW-DF2": 2.17, "r²SCAN+rVV10": 2.29, "optB88-vdW": 2.27, "RPBE": 2.38, "range": "0.21 eV, 9% of their mean size (0.12 eV without RPBE)"}, "reaction_energy_eV": {"rev-vdW-DF2": 1.07, "r²SCAN+rVV10": 1.02, "optB88-vdW": 1.13, "RPBE": 1.17, "range": "0.15 eV, 14% of their mean size (0.11 eV without RPBE)", "signs": "agree"}, "rates": {"about": "By transition-state theory, at kT/h over the highest in free energy of the top and the two sides, with no tunnelling, diffusion or count of equivalent paths. Where two fragments meet, a constant is per site, and is to be multiplied by both coverages. The adsorbate's atoms vibrate harmonically on a rigid slab, with imaginary modes and those under 50 cm⁻¹ raised to that, which understates the entropy of what is loosely bound.", "°C": [200, 300, 400], "forward": {"rev-vdW-DF2_zero_point_change_to_the_top_eV": -0.15, "rev-vdW-DF2_prefactor_over_the_top_at_300_°C_per_s": "4.0e+12", "log10_rate_constant_per_s": {"rev-vdW-DF2": [-9.0, -5.2, -2.5], "r²SCAN+rVV10": [-10.3, -6.2, -3.4], "optB88-vdW": [-10.1, -6.1, -3.3], "RPBE": [-11.2, -7.0, -4.0], "range": [2.2, 1.8, 1.5], "range_without_RPBE": [1.3, 1.0, 0.9]}}, "backward": {"rev-vdW-DF2_zero_point_change_to_the_top_eV": -0.04, "rev-vdW-DF2_prefactor_over_the_top_at_300_°C_per_s": "7.6e+12", "log10_rate_constant_per_s": {"rev-vdW-DF2": [1.5, 3.5, 4.9], "r²SCAN+rVV10": [-0.2, 2.1, 3.7], "optB88-vdW": [1.1, 3.2, 4.6], "RPBE": [0.4, 2.6, 4.2], "range": [1.7, 1.4, 1.2], "range_without_RPBE": [1.7, 1.4, 1.2]}}}, "in_rev-vdW-DF2": {"apart": {"CH2CHCH*": "C to 1 Si (×2)", "CH2CHC*": "C to 1 Pt and 1 Si; C to 1 Si", "H*": "H to 1 Si"}, "along_the_path": {"before": {"eV_against_the_top_on_the_structures_mesh": -1.55, "parting_C1–H2_Å": 1.1, "bonded": "C to 1 Si (×2)"}, "top": {"eV_against_the_top_on_the_structures_mesh": 0.0, "parting_C1–H2_Å": 1.79, "bonded": "C to 1 Pt and 1 Si; H to 1 Pt; C to 1 Si"}, "after": {"eV_against_the_top_on_the_structures_mesh": -0.15, "parting_C1–H2_Å": 2.43, "bonded": "C to 1 Pt and 1 Si; H to 1 Pt; C to 1 Si"}}, "at_the_top": {"bonds_to_the_slab_Å": {"C1–Si(s)": [1.81], "C1–Pt(s)": [2.3], "H2–Pt(s)": [1.65], "C5–Si(s)": [1.95]}, "own_bonds_Å": {"C1–C3": 1.35, "C3–H4": 1.1, "C3–C5": 1.48, "C5–H6": 1.1, "C5–H7": 1.11}, "bader_charge_e": -1.24, "bader_charges_e": {"C1": -0.85, "H2": 0.01, "C3": 0.02, "H4": 0.06, "C5": -0.58, "H6": 0.04, "H7": 0.06}, "work_function_eV": {"clean": 5.07, "with_it": 4.67}, "d_band_centre_of_the_bonded_atoms_when_clean_eV": -3.52, "largest_move_of_a_slab_atom_Å": 0.19, "wavenumbers_cm-1": "689i 131 205 254 315 447 511 535 627 737 800 989 1036 1110 1213 1375 1527 1884 2921 3008 3028", "structure_Å": "C1 0.00 0.00 1.22; H2 0.52 -1.64 0.71; C3 -1.03 -0.23 2.07; H4 -1.25 0.56 2.80; C5 -2.02 -1.31 1.88; H6 -2.92 -1.19 2.50; H7 -1.61 -2.32 2.06; Pt(s) 0.02 -1.13 -0.78; Si(s) 0.26 1.28 -0.03; Si(s) -2.32 -1.37 -0.05"}}, "run_times": ["a search for a fragment's poses with the learned potential PET-MAD (103 atoms): 690 s on 16 vCPUs (AMD EPYC).", "a search for a step's saddles with the learned potential PET-MAD (103 atoms): 1,041 s on 16 vCPUs (AMD EPYC).", "rev-vdW-DF2 search for a saddle and its ends in our DFT code, with the learned potential PET-MAD choosing the steps (103 atoms): 993 s on 16 vCPUs (AMD EPYC).", "rev-vdW-DF2 relaxation of a slab in our DFT code (96 atoms): 43 s on 16 vCPUs (AMD EPYC).", "rev-vdW-DF2 single point on a slab in our DFT code, with a search for lower electronic states, 3 runs (96 to 103 atoms): 25 to 373 s each on 16 vCPUs (AMD EPYC).", "r²SCAN+rVV10 single point on a slab in our DFT code, with a search for lower electronic states, 2 runs (96 to 103 atoms): 137 to 151 s each on 16 vCPUs (AMD EPYC).", "optB88-vdW single point on a slab in our DFT code, with a search for lower electronic states, 2 runs (96 to 103 atoms): 42 to 80 s each on 16 vCPUs (AMD EPYC).", "RPBE single point on a slab in our DFT code, with a search for lower electronic states, 2 runs (96 to 103 atoms): 25 to 68 s each on 16 vCPUs (AMD EPYC, Intel Xeon).", "searches for saddles and their ends with a learned potential, and not DFT (103 atoms): 18 s on one shared H100.", "rev-vdW-DF2 force constants of an adsorbate by finite differences in our DFT code, 2 runs (103 atoms): 381 to 518 s each on 16 vCPUs (AMD EPYC)."]}